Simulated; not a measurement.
{"defect": "a vacancy of O", "place": "5.6 Å from the electrode's outer plane at interface 1, in the amorphous HfO₂", "stack": "amorphous HfO₂ between Pt(111) electrodes", "series": ["A vacancy of O, in a stack of amorphous HfO₂ between Pt(111) electrodes, by its depth"], "model": "The clean cell has 213 atoms and an area of 101 Å², with sides of 10.0 and 10.0 Å. It repeats the electrode and the oxide with no vacuum, so it's a shorted capacitor with two interfaces, whose outer planes of metal are 19.1 Å apart. The electrode is 5 atomic planes of fcc Pt(111). It has r²SCAN's lattice. The oxide has its exact formula, with no further oxygen for the electrode. So thin a glass lies partly in layers along the electrodes. The learned potential PET-MAD melted the oxide and cooled it over 19 ps to its bulk's density, with springs that kept the electrode whole and the layers from mixing. r²SCAN took the lowest of 3 such stacks, tried 28 local disturbances on it (none of the last round lowered it by over 0.06 eV), and relaxed its atoms and period. It is one model, and a real interface has many structures. A barrier comes from a straight line through the oxide's inner potentials, extended towards the metal, though in a glass they can bend. ", "method": "Plane-wave PAW DFT, with waves that fade out about a cutoff of 510 eV and end at 561, a shifted 2×2×1 k-mesh and 0.2 eV of Gaussian smearing, extrapolated to none. The meta-GGA r²SCAN and the screened hybrid HSE06 each relaxed all the atoms, and the meta-GGA LAK is a single point on r²SCAN's structures. Each functional's last run had a search for lower electronic states, and a free spin unless a note says otherwise. A hybrid gives the oxide the widest gap of these, and is the least suited to the metal. The learned potential PET-MAD relaxed 15 starts at this site. r²SCAN relaxed 1 of the resulting forms and the unrelaxed site, and then the lowest with its ions moved as for a higher and a lower charge. HSE06 began from r²SCAN's lowest, from any near rival of another charge, from the unrelaxed site, and with those moves if a level lay near the Fermi level. Before r²SCAN's lowest form was chosen, another learned potential relaxed 64 distortions of the best so far, which gave no new form to try. The lattice is the clean stack's. Every formation energy includes r²SCAN's step to a 4×4×1 mesh, which is −0.06 eV. The oxide's band edges are its bulk's in the same functional, lined up by the potential at its inner atoms. A glass's lie in the tails of its bands. The cell is neutral, so any charge on the defect comes from the electrodes, whose Fermi level sets it. Every value is for this cell's 9.9 × 10¹³ defects per cm², with no correction to a lone defect. Inside the oxide that density favours smaller charges, lowers a positive defect's levels and raises a negative one's. No value has vibrations or temperature.", "known_errors": "Against 10 measured barriers for electrons, in stacks with stoichiometric interfaces, HSE06 was 1.34 eV off on average (42% of their size), mostly too low. That failed our check, as it did no better between like cases than predicting no change. Against 8 measured barriers for electrons, in stacks with oxidised interfaces, HSE06 was 0.80 eV off on average (25% of their size), mostly too low. That failed our check, as it did no better between like cases than predicting no change. A defect's shift of the barrier had the measured sign in 9 of 9 cases in HSE06, as a median over sites, though 7 of those medians were under 0.1 eV. No formation energy or size of a shift was checked. Where this model's barriers differ from a real gate's, a defect inside the oxide can take another charge there, and its energy differs by about its charge times that. In r²SCAN, doubling the cell's area (at one k-point) lowered the formation energies of charged defects inside the oxide by 0.07 to 0.21 eV in HfO₂ (four cases, averaging 3.5% of their mean size) and by 0.4 to 0.5 eV in SiO₂ (three, 23%). It moved two in amorphous Al₂O₃ by −0.1 and +0.7 eV, the second of which had rebuilt the small cell's glass, and two at an interface by up to 0.06 eV. A harder search, from other random starts, agreed within 0.02 eV in 22 of 23 sampled cases, and lowered one O vacancy in a glass by 1.4 eV (23%). Both used only PET-MAD. Further starts from another learned potential lowered 5 of 50 cases by over 0.1 eV, by a median of 0.4 eV (19%) and up to 4.8, and the method says whether this case had those. No search annealed, so a lower form can still be missed, above all in a glass.", "notes": ["It's only metastable here: a relaxation in which the vacancy hopped or its surroundings rebonded gave a lower formation energy, of about 0.94 eV in HSE06 and about 1.31 eV in r²SCAN.", "In HSE06 and r²SCAN the bonding also changed over 5 Å from the defect (6 bonds), which is particular to this model, and the bands' shifts include that dipole. Atoms there moved by up to 0.8 Å, so in another cell the energy could differ by half an eV or more.", "By a continuum model that is good to about a factor of two, with a charge of +2 its periodic copies raise the formation energy by roughly 0.1 eV, against a lone defect's between the same electrodes.", "With a free spin HSE06 makes a false magnet of this electrode (0.46 μB on its average atom), so its values here have no spin.", "With a free spin LAK makes a false magnet of this electrode (0.43 μB on its average atom), so its values here have no spin."], "conventions": "A formation energy exchanges atoms with O₂ molecules. Edges and peaks count from the Fermi level, and the near atoms' places from the defect, with z rising through the oxide from interface 1 to 2. The barrier runs from the Fermi level to the oxide's conduction edge, and HSE06's is for its own relaxed stack. The bands' shift fades towards a far electrode because the two are shorted. A peak is one in the density of Kohn–Sham states on the oxide's atoms near the defect, between −5 and +2.8 eV, and isn't a charge transition level. An orbital of both spins that lay wholly on those atoms would count as two states. The defect's charge state counts from the clean site, and is inferred from the count of electrons, the spin and the electrode's gain of Bader electrons, where those agree. Other charge states are given if they were found within 0.7 eV in r²SCAN, or 0.35 in HSE06. The electrode's gain is a tenth to four fifths of the charge, since the oxide's polarisation offsets part of it, and its outer layer can take part. The energy of moving this site's O atom elsewhere is the vacancy's formation energy plus that of the O in its new place, in a separate cell with r²SCAN's structure, so the two don't interact. A negative scavenging energy means that the electrode's interior would take it.", "the_site_in_the_clean_stack_in_r²SCAN": [{"atom": "O199", "bonds_angstrom": ["Hf 2.09", "Hf 2.15", "Hf 2.17"], "bader_charge": -1.36}], "formation_energy_eV": {"HSE06": 2.87, "LAK": 3.04, "r²SCAN": 3.29}, "inferred_charge_state": {"HSE06": "+2", "LAK": "+2", "r²SCAN": "+2"}, "scavenging_energies_eV": {"between the electrode's inner atoms": {"HSE06": 3.82, "LAK": 4.01, "r²SCAN": 4.31}}, "electron_barrier_of_the_clean_interface_eV": {"HSE06": 3.11, "LAK": 2.77, "r²SCAN": 2.7}, "agreement_of_the_functionals": {"formation_energy": "the same sign in all, with a spread of 0.42 eV, or 14% of its mean size"}, "relaxed_structure": {"HSE06": {"bonds_angstrom": {"Hf204": {"O174": 2.01, "O161": 2.05, "O144": 2.12, "O110": 2.16, "O150": 2.18, "O127": 2.26}, "Hf120": {"O103": 1.87, "O110": 2.11, "O84": 2.14, "O112": 2.14, "O156": 2.2, "O150": 2.21}, "Hf104": {"O176": 2.03, "O121": 2.1, "O89": 2.1, "O83": 2.13, "O90": 2.21, "O112": 2.24, "O84": 2.31}}, "distances_across_the_vacancy_angstrom": {"Hf120–Hf104": {"now": 3.36, "clean": 3.18}, "Hf204–Hf120": {"now": 3.41, "clean": 3.19}, "Hf204–Hf104": {"now": 4.63, "clean": 4.13}}, "new_bonds_between_host_atoms_angstrom": {"Pt66–O127": 2.29, "Hf151–O157": 2.68, "O162–Hf198": 2.48}, "broken_bonds_angstrom": {"Pt9–O162": 3.1, "Pt52–Pt66": 3.17, "Pt65–O159": 3.1, "O89–Hf102": 3.3, "O90–Hf183": 3.07, "Hf141–O157": 3.55, "Hf151–O172": 2.94}, "largest_move_of_a_host_atom_angstrom": {"within 5 Å": 0.94, "beyond": 0.77}, "near_atoms_angstrom": {"O89": [1.63, -0.13, 0.35], "Hf120": [-0.88, 1.97, 0.11], "O110": [-2.23, 0.41, -0.32], "Hf104": [0.65, -0.15, 2.22], "Hf204": [-1.34, -0.73, -1.92], "O112": [-1.31, 0.88, 1.9], "O84": [0.87, 1.97, 1.33], "O161": [0.66, -0.96, -2.28], "O150": [-0.93, 1.41, -2.03], "O144": [-2.07, -1.94, -0.33], "Hf95": [2.31, 1.9, -0.29], "Hf195": [-2.63, -0.8, 1.4], "O90": [-1.05, -1.51, 2.54], "O121": [1.26, -2.14, 1.98], "O129": [1.69, 1.56, -2.24], "Hf80": [2.46, -2.12, 0.37], "O156": [0.67, 3.25, -0.79], "O176": [2.38, 0.48, 3.09], "O103": [-1.54, 3.59, 0.78], "O174": [-2.95, 0.02, -2.85], "O127": [-0.95, -2.61, -3.11], "O83": [0.2, 0.57, 4.17]}}, "r²SCAN": {"bonds_angstrom": {"Hf204": {"O174": 2.0, "O161": 2.06, "O144": 2.13, "O110": 2.16, "O127": 2.18, "O150": 2.22}, "Hf120": {"O103": 1.88, "O110": 2.1, "O112": 2.14, "O84": 2.15, "O156": 2.18, "O150": 2.22}, "Hf104": {"O176": 2.03, "O89": 2.09, "O121": 2.09, "O83": 2.13, "O90": 2.2, "O112": 2.23, "O84": 2.33}}, "distances_across_the_vacancy_angstrom": {"Hf120–Hf104": {"now": 3.34, "clean": 3.18}, "Hf204–Hf120": {"now": 3.4, "clean": 3.19}, "Hf204–Hf104": {"now": 4.58, "clean": 4.13}}, "new_bonds_between_host_atoms_angstrom": {"Hf151–O157": 2.75, "O162–Hf198": 2.54}, "broken_bonds_angstrom": {"Pt9–O162": 3.05, "Pt65–O159": 3.02, "O89–Hf102": 3.43, "O90–Hf183": 3.0, "Hf141–O157": 3.5, "Hf151–O172": 2.9}, "largest_move_of_a_host_atom_angstrom": {"within 5 Å": 1.06, "beyond": 0.78}}}, "electrons": {"HSE06": {"oxide_edges_nearest_the_defect_in_the_clean_stack_eV": {"valence": -2.4, "conduction": 3.15}, "those_edges_as_the_layer_of_defects_shifts_them_eV": {"valence": -2.66, "conduction": 2.9}, "peaks_that_it_adds_in_that_gap": "none found", "bader_electrons_gained_by_the_electrode": 0.92, "bader_charges": {"Hf204": 2.73, "Hf120": 2.66, "Hf104": 2.73}, "their_changes_from_the_clean_stack": {"Hf204": -0.02, "Hf120": -0.07, "Hf104": -0.02}, "shift_of_the_oxide's_bands_eV_by_distance_from_that_interface": {"4 Å": -0.23, "8 Å": -0.27, "11 Å": -0.17, "13 Å": -0.13, "15 Å": -0.04}}, "LAK": {"oxide_edges_nearest_the_defect_in_the_clean_stack_eV": {"valence": -1.77, "conduction": 2.81}, "those_edges_as_the_layer_of_defects_shifts_them_eV": {"valence": -2.01, "conduction": 2.58}, "peaks_that_it_adds_in_that_gap": [{"eV": 2.54, "state": "empty", "states_on_the_near_atoms": 2.7, "mostly_on": ["Hf120", "Hf95", "Hf204"]}], "bader_electrons_gained_by_the_electrode": 0.93, "bader_charges": {"Hf204": 2.73, "Hf120": 2.65, "Hf104": 2.73}, "their_changes_from_the_clean_stack": {"Hf204": -0.02, "Hf120": -0.08, "Hf104": -0.03}, "shift_of_the_oxide's_bands_eV_by_distance_from_that_interface": {"4 Å": -0.22, "8 Å": -0.27, "11 Å": -0.2, "13 Å": -0.15, "15 Å": -0.05}}, "r²SCAN": {"oxide_edges_nearest_the_defect_in_the_clean_stack_eV": {"valence": -1.7, "conduction": 2.74}, "those_edges_as_the_layer_of_defects_shifts_them_eV": {"valence": -1.93, "conduction": 2.52}, "peaks_that_it_adds_in_that_gap": "none found", "bader_electrons_gained_by_the_electrode": 0.88, "bader_charges": {"Hf204": 2.69, "Hf120": 2.6, "Hf104": 2.68}, "their_changes_from_the_clean_stack": {"Hf204": -0.02, "Hf120": -0.07, "Hf104": -0.03}, "spin_on_the_near_atoms_muB": 0.0, "shift_of_the_oxide's_bands_eV_by_distance_from_that_interface": {"4 Å": -0.21, "8 Å": -0.26, "11 Å": -0.18, "13 Å": -0.14, "15 Å": -0.04}}}, "run_times": ["search of the defect's forms with the learned potential PET-MAD, 3 runs (212 to 214 atoms): 361 to 634 s each on 16 vCPUs (AMD EPYC).", "relaxation with r²SCAN, 15 runs (213 to 214 atoms): 173 to 722 s each on 16 vCPUs (AMD EPYC, Intel Xeon).", "single point with r²SCAN, 8 runs (212 to 214 atoms): 204 to 832 s each on 32 vCPUs (AMD EPYC, Intel Xeon).", "relaxation with r²SCAN, 4 runs (212 atoms): 486 to 1,187 s each on 32 vCPUs (AMD EPYC, Intel Xeon).", "relaxations with a learned potential, and not DFT, 3 runs (212 to 214 atoms): 4 to 12 s each on one shared H100.", "single point with HSE06, 6 runs (212 to 214 atoms): 66 to 437 s each on one H200.", "relaxation with HSE06, 4 runs (212 to 213 atoms): 39 to 89 s each on one H200.", "single point with LAK (213 atoms): 2,250 s on 32 vCPUs (AMD EPYC).", "single point with LAK, 4 runs (212 to 214 atoms): 484 to 1,148 s each on 16 vCPUs (AMD EPYC, Intel Xeon).", "survey of an interstitial's places with the learned potential PET-MAD, 2 runs (214 atoms): 116 to 196 s each on 16 vCPUs (AMD EPYC).", "single point with PBEsol, 3 runs (213 to 214 atoms): 351 to 529 s each on 32 vCPUs (AMD EPYC)."]}